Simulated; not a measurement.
{"formula": "YAg2InS4", "space_group": "Imma", "property": "spin–orbit splittings at the band edges", "method": {"name": "r²SCAN with spin–orbit coupling", "program": "dft", "known_error": "In our tests on 11 semiconductors with no atom heavier than tellurium, r²SCAN's split-off energies were typically 5% under the measured ones (in Carrier and Wei, arXiv:cond-mat/0403409), while its gaps are usually too narrow, and its spin splittings have had only one test against measurement (Sakano et al., arXiv:1205.3005)."}, "notes": ["The bands, and so the gap, were made self-consistent with spin–orbit coupling, with no atom moved.", "The crystal has an inversion, which with time reversal keeps every level twofold, so no band's spins are split.", "Coordinates of k are in the reciprocal axes of the conventional cell.", "The remaining notes are on the crystal's structure and ground state.", "r²SCAN puts Cu's and Ag's filled d levels too high, so such a compound's gap is typically 0.6 to 1.1 eV too narrow, and can close."], "structure": {"cell": {"a": 7.635, "b": 8.016, "c": 10.884}, "sites": [["Ag", "4a", 0, 0, 0], ["Ag", "4c", 0.25, 0.25, 0.25], ["Y", "4b", 0, 0, 0.5], ["In", "4d", 0.25, 0.25, 0.75], ["S", "8h", 0, 0.0234, 0.7519], ["S", "8i", 0.2444, 0.25, 0.4969]], "relaxed_in": "r²SCAN", "starting_structure": "a calculated one from the Alexandria database"}, "values": {"r²SCAN_gap_without_the_coupling_eV": 0.51, "r²SCAN_gap_with_the_coupling_eV": 0.51, "valence_top_at": "zone-boundary point k = (0.5, 0, 0.5)", "conduction_bottom_at": "Γ", "valence_spin_splitting_meV": 0, "valence_spin_splitting_coefficient_α_eV_Å": 0, "conduction_spin_splitting_meV": 0, "conduction_spin_splitting_coefficient_α_eV_Å": 0}, "ground_state": {"method": "r²SCAN", "program": "dft", "energy_above_hull_meV_per_atom": 61, "magnetic_order": "none"}, "notes_on_the_results": {"notes": ["Without the coupling, neither edge is a threefold level that lies clear of the other bands, so no split-off energy is given."]}, "run_times": {"this_property": ["r²SCAN+SOC single point with band energies (16 atoms, 48 k-points, with a search for the band edges over many further k-points): 21 s on 16 vCPUs (AMD EPYC)."]}}